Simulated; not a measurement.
{"film": "amorphous In–Ga–Zn oxide (In:Ga:Zn = 2:1:2)", "defect": "one H in an oxygen vacancy", "method": "Plane-wave PAW DFT in VASP 6.6.1, with the potentials In_d, Ga_d_GW, Zn, O and H, at 450 eV, in a periodic amorphous cell of about 72 metal atoms, made self-consistent at the one k-point (¼, ¼, ¼). Each run begins with a rough one in PBEsol, which in a charged cell gives a BRMIX warning, as it starts from neutral atoms. Every run is a single point at a structure that r²SCAN relaxed in our DFT code, in a cell that a learned potential had quenched. A defect's structure is a minimum from a search about one site. It needn't be the lowest there, nor its charge the stable one. The cell has one defect for about 100 O, and a uniform background cancels any charge. Its O are matched to the perfect film's by the least movement, which also names any vacant site, and a distance from the defect is from the nearest of that site and its H. r²SCAN and LAK are meta-GGAs, and HSE06 is a screened hybrid. A quadrupole coupling, as NMR sees it, is C_Q = eQV_zz/h, where V_zz is the largest principal value in size of the electric field gradient at the nucleus, with the atoms at rest and no spin. η is that tensor's asymmetry, from 0 to 1, and near 1 the sign of C_Q means little. Q is 2.85783 for ²H, −25.58 for ¹⁷O, 772 for ¹¹⁵In, 107 for ⁷¹Ga and 122 for ⁶⁷Zn, in mb (Pyykkö, Mol. Phys. 116, 1328, 2018), the last good to 8%. The cores are frozen, so their polarisation is left out. The atoms described are any H, any hydroxyl's O, the nearest metal to any H on metal and, where electrons are trapped, the nearby metal or pair of metals whose spheres gain most s electrons in r²SCAN. Beside an H, those must also match the metals that hold the electrons in our DFT code. If that leaves no O or no metal, the most changed one is added, which is that within 4 Å whose 1s level the defect moves most, up or down. In, Ga and Zn count as bonded to O within 2.65, 2.35 and 2.5 Å, and to H within 2.45, 2.2 and 2.25, and H to O within 1.3.", "film's_making": "The film is modelled by 7 cubic, periodic and stoichiometric cells of 161 atoms, with no surface and no hydrogen of their own. A learned potential cooled each from a melt, at 10 K/ps from 1,900 to 700 K, at no pressure. 1 more of this film's cells was dropped for beginning to crystallise. r²SCAN relaxed the cells to zero pressure, though a cube keeps a shear stress of about 1 GPa, and aged them: it put a vacancy (neutral, and +2) or a proton at each O, or a hydride beside each metal atom, relaxed, undid that and relaxed again, and kept any form that was over 0.04 eV lower with no O–O or metal–metal bond. A wider search can still find lower ones. A sputtered or ALD film isn't made so, and its structure may differ.", "known_errors": "Against PySCF's r²SCAN with all electrons in 11 small molecules, the gradients at In, Ga and Zn were on average 10 to 12% too small with the usual potentials, and 2 to 4% with semicore ones, which free the next s and p shells. With either they were about 4% too small at O, and 3% too large at H. In four cells of amorphous InGaZnO₄, semicore potentials raised In's by 10%, Ga's by 9% and Zn's by 4%. No value here is corrected for that. In five defects' cells with the usual potentials, a cutoff of 600 eV or four k-points moved an element's in r²SCAN by under 1% on average. No larger cell was tried, and no second code has repeated a film.", "lab_check": "Against seven measured couplings of Zn, Ga and O in crystalline oxides and hydroxides, r²SCAN's median miss was 20%, which misses our bar of 15%, LAK's 20% and HSE06's 18%. r²SCAN's were 20 to 26% too small at three Ga, 43% at the one Zn, and up to 17% too large at three O. With semicore potentials, which we tried afterwards, its median miss was 18%. We found none at In or H, or in a film.", "series": "Quadrupole couplings: single H atoms in oxygen vacancies in amorphous In–Ga–Zn oxide (In:Ga:Zn = 2:1:2)", "cell": {"name": "cell 2, site 97", "atoms_with_no_defect": "In28 Ga14 Zn28 O91", "side_Å": 12.71, "film's_density_g/cm³": 6.03}, "charge": "−1", "hydrogen_is": "H on metal", "metals_about_the_vacant_site_in_the_perfect_film": "InGaZn", "atoms_within_4_Å_of_the_defect_or_described_below,_by_their_numbers_in_this_cell,_xyz_in_Å": "the vacant site: 0.03 0.22 -0.07; H 160: 0.00 0.00 0.00; Ga 32: 0.94 -1.25 0.62; Zn 51: -1.32 0.79 1.09; In 14: -0.45 1.96 -1.36; O 106: -0.07 1.85 2.06; O 80: -1.64 -2.12 -0.77; O 73: 0.16 -1.16 2.54; O 155: 2.20 -1.31 -1.12; O 97: 2.52 -0.55 1.46; O 124: -2.34 2.01 -0.10; O 75: 1.52 1.69 -2.21; O 133: -1.77 0.82 -2.51; O 70: -2.63 -0.44 1.69; O 83: 0.70 -3.07 0.59; O 122: 0.33 3.58 -0.35; In 1: -1.94 -1.23 -2.58; Ga 29: 2.34 0.03 -2.72; In 19: 1.48 3.14 1.36; In 12: 1.06 0.56 3.40; O 152: 0.73 -0.84 -3.56; Zn 53: -3.48 -1.42 0.09; Zn 58: -1.67 -1.47 3.07; In 8: 3.35 2.21 -0.49", "about_this_form": ["In r²SCAN this form's highest filled level lies over the conduction edge or within 0.3 eV of it, so in a larger cell the band may take its electrons.", "Its H is bonded as at charge +1, and metals nearby trap the two further electrons. Except in Ga-rich films with no In, such forms nearly always lie over their site's form at +1 in HSE06, even with the Fermi level at the conduction edge."], "nuclei": [{"nucleus": "²H of atom 160", "is": "an H on metal", "neighbours_(and_how_many_O_each_metal_has)": "Ga at 1.68 Å (4 O), Zn at 1.88 Å (3 O), In at 2.42 Å (5 O); nearest O at 2.77 and 2.79 Å", "C_Q_MHz": {"r²SCAN": 0.056, "LAK": 0.058, "HSE06": 0.059}, "η": {"r²SCAN": 0.46, "LAK": 0.46, "HSE06": 0.46}}, {"nucleus": "¹⁷O of atom 124", "is": "the most changed O within 4 Å", "neighbours_(and_how_many_O_each_metal_has)": "Zn at 1.99 Å (3 O), Zn at 2.00 Å (4 O), Zn at 2.01 Å (5 O), In at 2.27 Å (5 O)", "from_the_defect_Å": 2.97, "in_the_perfect_film": "Zn at 1.95 Å (5 O), Zn at 1.96 Å (4 O), Zn at 1.99 Å (4 O), In at 2.40 Å (6 O)", "moved_from_there_Å": 0.07, "in_the_perfect_film_in_r²SCAN": {"C_Q_MHz": 2.59, "η": 0.69}, "C_Q_MHz": {"r²SCAN": -3.3, "LAK": -3.16, "HSE06": -3.43}, "η": {"r²SCAN": 0.71, "LAK": 0.7, "HSE06": 0.7}}, {"nucleus": "⁷¹Ga of atom 32", "is": "the nearest metal to an H on metal", "neighbours": "O at 1.84, 1.91, 2.07 and 2.15 Å; H at 1.68 Å; nearest metal Zn at 2.94 Å", "from_the_defect_Å": 1.68, "in_the_perfect_film": "O at 1.80, 1.85, 1.92, 2.15 and 2.20 Å; nearest metal Zn at 2.94 Å", "moved_from_there_Å": 0.12, "in_the_perfect_film_in_r²SCAN": {"C_Q_MHz": 27.1, "η": 0.98}, "C_Q_MHz": {"r²SCAN": -17.5, "LAK": -17.8, "HSE06": -18.3}, "η": {"r²SCAN": 0.77, "LAK": 0.78, "HSE06": 0.75}}, {"nucleus": "¹¹⁵In of atom 8", "is": "a metal with a share of the trapped electrons", "neighbours": "O at 2.17, 2.17, 2.37, 2.47 and 2.56 Å; nearest metal In at 2.79 Å", "from_the_defect_Å": 3.9, "in_the_perfect_film": "O at 2.07, 2.09, 2.12, 2.21 and 2.26 Å; nearest metal Zn at 2.94 Å", "moved_from_there_Å": 0.28, "s_electrons_gained_in_r²SCAN": 0.18, "in_the_perfect_film_in_r²SCAN": {"C_Q_MHz": -224, "η": 0.23}, "C_Q_MHz": {"r²SCAN": -339, "LAK": -354, "HSE06": -369}, "η": {"r²SCAN": 0.61, "LAK": 0.59, "HSE06": 0.59}}, {"nucleus": "¹¹⁵In of atom 19", "is": "a metal with a share of the trapped electrons", "neighbours": "O at 2.11, 2.14, 2.18, 2.22 and 2.43 Å; nearest metal In at 2.79 Å", "from_the_defect_Å": 3.56, "in_the_perfect_film": "O at 2.08, 2.08, 2.08, 2.10 and 2.28 Å; nearest metal Ga at 3.20 Å", "moved_from_there_Å": 0.27, "s_electrons_gained_in_r²SCAN": 0.05, "in_the_perfect_film_in_r²SCAN": {"C_Q_MHz": -233, "η": 0.85}, "C_Q_MHz": {"r²SCAN": -161, "LAK": -164, "HSE06": -173}, "η": {"r²SCAN": 0.75, "LAK": 0.76, "HSE06": 0.78}}], "other_atoms_within_4_Å": {"columns": "the atom (and its neighbours), its distance from the defect in Å, C_Q in MHz in the perfect film in r²SCAN, the same here in r²SCAN, LAK and HSE06, and η here in r²SCAN", "rows": ["Zn 51 (3 O and 1 H, was 4 O) 1.87 -16.4 29.0 29.3 29.2 0.91", "In 14 (5 O and 1 H, was 6 O) 2.22 254 -253 -254 -269 0.85", "O 106 (In3Zn) 2.69 2.59 1.67 1.65 1.74 0.70", "O 80 (In2Zn) 2.79 5.57 4.88 4.52 5.11 0.44", "O 73 (InGaZn2) 2.79 3.51 3.54 3.40 3.65 0.18", "O 155 (InGa3) 2.80 -2.01 1.75 1.69 1.74 0.83", "O 97 (InGa2) 2.96 -2.82 -3.38 -3.27 -3.50 0.51", "O 75 (In3Ga) 2.99 2.74 2.83 2.82 3.14 0.69", "O 133 (In2Zn2) 3.10 3.15 3.40 3.27 3.57 0.31", "O 70 (GaZn3) 3.15 -1.33 1.10 1.12 1.08 0.81", "O 83 (InGaZn) 3.21 4.06 4.12 3.86 4.31 0.77", "O 122 (In2Ga) 3.39 5.21 5.49 5.13 5.81 0.17", "In 1 (4 O) 3.45 347 325 320 345 0.05", "Ga 29 (5 O) 3.52 13.7 11.5 11.6 11.8 0.42", "In 12 (5 O) 3.61 -179 154 152 162 0.95", "O 152 (Ga2Zn) 3.71 4.40 4.14 3.87 4.31 0.20", "Zn 53 (5 O) 3.76 6.5 -5.5 -5.6 -5.6 0.89", "Zn 58 (4 O) 3.79 15.1 14.1 14.3 14.4 0.94"]}, "run_times": ["r²SCAN ground state, with core levels and field gradients, in VASP, 2 runs (161 atoms): 468 to 639 s each on 16 vCPUs (AMD EPYC, Intel Xeon).", "LAK ground state, with core levels and field gradients, in VASP (161 atoms): 545 s on 16 vCPUs (Intel Xeon).", "HSE06 ground state, with core levels and field gradients, in VASP (161 atoms): 3,422 s on 16 vCPUs (AMD EPYC)."]}